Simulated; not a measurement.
{"formula": "BaMo6O10", "space_group": "Pnma", "property": "band gap", "method": {"name": "HSE06, without phonons or spin–orbit coupling", "program": "our DFT code", "known_error": "In our one test on a magnet of a 4d or 5d metal HSE06's gap was about 2 eV wider than the measured one, and in 44 magnetic insulators of 3d metals it missed by 0.7 eV on average."}, "notes": ["An atomic sphere holds only a third to three quarters of a 4d or 5d ion's spin.", "The remaining notes are on the crystal's structure and ground state.", "In r²SCAN+U, our DFT code puts Mo₂O₃, of which our lists have no measured sample, 0.2 eV per Mo below a mixture of Mo and MoO₂, with the metal at its fitted energy. VASP, whose U acts on other orbitals, puts it 0.1 eV above. So the energy of a reaction in which trivalent Mo changes its valence is unsure by a few tenths of an eV per Mo, which can bear on the energy above the hull.", "A non-collinear magnetic order, of which none was calculated, may be lower.", "The gap in r²SCAN+U may be too narrow, but a U on Mo or W can also open a gap in a crystal that is really a metal.", "r²SCAN+U can choose the wrong magnetic order, or give one to a crystal that really has none."], "caution": "Some of these results are doubtful; see the notes after them.", "values": {"band_gap_eV": 0.81, "gap_type": "direct", "valence_top_at": "Γ", "conduction_bottom_at": "Γ", "least_direct_gap_eV": 0.81, "sizes_of_the_largest_moments_within_atomic_spheres_μB": {"Mo": 1.11}}, "structure": {"cell": {"a": 10.376, "b": 8.844, "c": 9.407}, "sites": [["Ba", "4c", 0.1012, 0.25, 0.0126], ["Mo", "4c", 0.2842, 0.25, 0.6339], ["Mo", "4c", 0.4619, 0.25, 0.116], ["Mo", "8d", 0.0491, 0.0913, 0.6385], ["Mo", "8d", 0.2108, 0.0996, 0.3868], ["O", "4c", 0.285, 0.25, 0.2505], ["O", "4c", 0.4649, 0.25, 0.7363], ["O", "8d", 0.0445, 0.0861, 0.2602], ["O", "8d", 0.1383, 0.5925, 0.0068], ["O", "8d", 0.1231, 0.5731, 0.4948], ["O", "8d", 0.2139, 0.0852, 0.7629]], "relaxed_in": "r²SCAN+U (U = 2.7 eV on Mo)", "starting_structure": "a calculated one from the Open Quantum Materials Database"}, "ground_state": {"method": "r²SCAN+U", "program": "our DFT code", "energy_above_hull_meV_per_atom": 171, "band_gap_eV": 1.16, "magnetic_order": "ferrimagnetic", "kind_of_order_is_decided_in_this_method": false}, "notes_on_the_results": {"notes": ["Both edges belong to the majority spin.", "HSE06 can hold up moments and open a false gap in a compound of a 4d or 5d metal that is really a metal, as many ruthenates and molybdates are.", "The remaining notes are on the crystal's structure and ground state.", "The lowest calculated mixture of competing phases rests on the fitted energy of Mo, with which that metal's compounds are usually off by 0.1 eV for each of its atoms, and seldom by over 0.3. Alloys and other metal-rich compounds of Mo are left out in r²SCAN+U, and one of them might lower the mixture.", "The magnetic order is undecided, since the lowest states are too close to rank with confidence.", "A U works against bonds between atoms of Mo or W, and favours moments in their place: in our tests with r²SCAN, it removed the pairs of MoO₂'s measured structure, and took the real La₂Mo₂O₇ from 9 to 67 meV per atom above the hull. This crystal has such bonds, so its energy above the hull is probably too high. Here such atoms have moments and lie near enough to bond, so those moments, the structure and any gap may be false."]}, "run_times": {"this_property": ["Our DFT code, HSE06 single point with band energies, 2 runs (68 atoms, 4 k-points, bands at 5 k-points, spin-polarised): 87 s to 2.0 min each on 32 vCPUs (AMD EPYC).", "Our DFT code, PBEsol+U single point, 2 runs (68 atoms, 4 k-points, spin-polarised): 36 to 39 s each on 4 vCPUs (AMD EPYC).", "Our DFT code, PBEsol+U search for the lowest filling of the orbitals (68 atoms, 4 k-points, spin-polarised, light settings): 16 min on 16 vCPUs (AMD EPYC).", "Together these used 6.1 vCPU-hours."]}}